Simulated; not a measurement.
{"formula": "La2Rh4IrB4", "space_group": "Fmmm", "property": "optical response and colour of a metal", "method": {"name": "r²SCAN", "program": "dft", "known_error": "In our tests on 21 metals, its reflectance near 633 nm missed the measured one by 4 percentage points in the median, but by 19 to 28 in copper, TiN and AuAl₂, and in an earlier test by 38 in VN."}, "notes": ["The spectrum is that of independent particles, without local fields or spin–orbit coupling. The free electrons' damping isn't calculated, but taken as 0.1 eV. The transitions between bands are smeared by 0.1 eV, and their lifetimes, which would smooth peaks and dips, are left out.", "A reflectance is a flat surface's at normal incidence, and the colour is that of its mirror reflection in daylight. They and ε are means over polarisations. The film is free-standing and has that mean ε, and the sunlight is AM1.5G. The sphere is far smaller than the wavelength, and a value for a range is a mean over photon energy.", "r²SCAN misplaces the f levels of La, so the transitions from or to them are unreliable.", "The lowest plasmon is taken as the first energy at which ε₁ rises through zero with an ε₂ under 2, or under 5 if that zero is sharp. The strongest peak of energy loss can lie far higher. Over 8 eV ε₁ often grazes zero, so the plasmon can be many eV wide, and another zero could have counted. Its energy hasn't been tested against measurement."], "structure": {"cell": {"a": 5.524, "b": 10.036, "c": 11.33}, "sites": [["La", "8i", 0, 0, 0.3569], ["Rh", "8e", 0.25, 0.25, 0], ["Rh", "8f", 0.25, 0.25, 0.25], ["Ir", "4a", 0, 0, 0], ["B", "16m", 0, 0.1617, 0.1294]], "relaxed_in": "r²SCAN", "starting_structure": "a calculated one from the Open Quantum Materials Database"}, "values": {"unscreened_plasma_energy_of_free_electrons_eV": 2.76, "least_unscreened_plasma_energy_over_polarisations_eV": 1.86, "polarisation_of_plasmon_and_onset": "along b", "lowest_plasmon_eV": 13.03, "interband_onset_eV": null, "reflectance_percent": {"450 nm": 43, "550 nm": 51, "633 nm": 54, "650 nm": 56}, "permittivity_at_633_nm": {"ε1": 2.0, "ε2": 21}, "interband_ε2": {"0.5 eV": 27, "0.75 eV": 22, "1 eV": 26, "1.25 eV": 34, "1.5 eV": 23, "2 eV": 20, "3 eV": 14, "5 eV": 10}, "colour_CIELAB": {"L*": 77, "a*": 0, "b*": 8, "C*": 8}, "sunlight_absorbed_by_an_opaque_piece_percent": 48, "daylight_through_a_10_nm_film_percent": 24, "width_of_hyperbolic_range_eV": 0.0, "absorption_of_a_small_sphere_in_water_um2_per_um3": {"400 to 700 nm": 14, "700 to 1350 nm": 4.2}, "mean_interband_ε2_from_800_to_2500_nm": 27}, "ground_state": {"method": "r²SCAN", "program": "dft", "energy_above_hull_meV_per_atom": 0, "magnetic_order": "none"}, "notes_on_the_results": {"notes": ["The free electrons' plasma energy is 2.76 eV (2.4 along a, 3.7 along b and 1.9 along c). The plasmon is given for light polarised along b, where the crystal conducts best. That polarisation's ε₁ first rises through zero at 0.76 eV, but with an ε₂ of 30 that is too damped to count as a plasmon. The lowest zero that is sharp, or has little loss, is the plasmon at 13.03 eV.", "Up to 8 eV, the mean ε₂ of the transitions between bands has a local peak of 34 at 1.2 eV. For light polarised along b, the ε₂ of the transitions between bands is already over 1 at 0.3 eV, the lowest energy that is looked at, so no onset is given. A clear window, in which it stays under 1 just above the plasmon, is looked for only where the plasmon lies under 5 eV.", "At 633 nm, by axis, ε is 0.42 + 22i along a, −2.1 + 18i along b and 7.7 + 24i along c.", "The absorption of a small sphere of it in water has no strong, clear peak between 0.5 and 5 eV, but rises to 45 μm² per μm³ by 5 eV. The sphere's plasmon needs ε₁ near −3.5 and a small ε₂.", "From 4.87 eV to 5.68 eV, ε₁ is negative for one polarisation and positive for another, and that is the widest of several such stretches. But to count as hyperbolic it has to be larger in size than ε₂ in both, and no such range is 0.05 eV wide. Within that stretch it comes nearest at 5.04 eV, where ε is −1.1 + 9.9i along a, 1.6 + 9.8i along b and 0.55 + 10i along c."]}, "run_times": {"this_property": ["r²SCAN single point with independent-particle optics (11 atoms, 8×8×8 k-mesh, 160 bands, k·p interpolation between the k-points): 3.1 min on 4 vCPUs (AMD EPYC)."]}}